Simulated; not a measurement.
{"formula": "TiGeTe6", "space_group": "C2/m", "property": "point defect", "of": {"defect": "Te vacancy", "site": ["Te", "4i", 0.3456, 0, 0.9812]}, "method": {"name": "DD-RSH-CAM supercell at one k-point, with the atoms held where r²SCAN+rVV10 left them after a search in PBEsol, and corrected for its size", "program": "VASP 6.6.1, with our DFT code for the band gap and the permittivities, and pydefect 0.10.1 for the correction", "known_error": "Seven anion vacancies' levels were 0.2 eV from measured ones on average."}, "notes": ["Only the nearest neighbours are listed, so longer bonds may be left out."], "caution": "Some of these results are doubtful; see the notes after them.", "structure": {"cell": {"a": 14.289, "b": 3.916, "c": 17.631, "beta": 104.96}, "sites": [["Ti", "4i", 0.2357, 0, 0.2598], ["Ge", "4i", 0.2203, 0, 0.4066], ["Te", "4i", 0.0893, 0, 0.1163], ["Te", "4i", 0.1281, 0, 0.6545], ["Te", "4i", 0.1831, 0, 0.8202], ["Te", "4i", 0.3456, 0, 0.9812], ["Te", "4i", 0.3746, 0, 0.5361], ["Te", "4i", 0.4149, 0, 0.7459]], "relaxed_in": "r²SCAN+rVV10", "starting_structure": "a calculated one from the Materials Project"}, "values": {"host_band_gap_eV": 0.52, "stable_charges": null, "transition_levels": [{"charges": "0/-2", "above_valence_band_eV": null, "below_conduction_band_eV": null}]}, "ground_state": {"method": "r²SCAN+rVV10", "program": "our DFT code", "energy_above_hull_meV_per_atom": 0, "magnetic_order": "none"}, "notes_on_the_results": {"notes": ["Those differ slightly, which adds to the error of any difference between the runs, and can by itself fail a check.", "Charges from +2 to −2 were calculated, in a supercell of 80 atoms whose images lie 12.1 Å apart. There, at one mean-value k-point, away from Γ, VASP relaxed 19 defect structures with PBEsol, and then, with r²SCAN+rVV10, the best at each charge that the defect held. A relaxation stops, often at its first step in the second functional, once it is predicted to gain under 4 meV more in the first or 8 meV in the second, and that gain is counted. One that runs out of steps may have up to 50 meV left. The size correction (after Kumagai and Oba) uses a static permittivity of 9 to 66 by axis, from our DFT code's perturbation theory with r²SCAN. That functional gives this crystal a direct gap of only 0.53 eV, so the permittivity is a rough one, from a coarse k-mesh that avoids the points of high symmetry. Of three sites it is on the one that is lowest at a charge of 0, by 0.15 and 1.17 eV in PBEsol. Its other charges were started only there, and on another site its levels may differ. Of the six sites that Te has, only three were calculated.", "VASP then ran DD-RSH-CAM on two of the defect's structures and on the perfect cell, with the atoms held. Those are the states that were stable in r²SCAN or might become so, and the hybrid hasn't tested any other charge. The valence-band top is the perfect cell's highest level, moved by r²SCAN's step from its k-point to the true top, and the gap of 0.5 eV is DD-RSH-CAM's by our DFT code. These values leave out spin–orbit coupling, which narrows the ground state's gap by 0.05 eV. DD-RSH-CAM's share of exact exchange falls from 100% at short range to 4% at long range, which is the inverse of the crystal's electronic permittivity, and is half way between at 0.4 Å. Where a band edge is made of d levels whose shell isn't full, DD-RSH-CAM's gap can be far too wide: by 1 to 3 eV in the monoxides from MnO to NiO (Liu et al., 2020, J. Phys.: Condens. Matter 32, 015502). In our tests it is 0.7 eV too wide in TiO₂, whose shell is empty, and in LiCoO₂, whose cobalt has no moment, it is 6.5 eV where HSE06 gives 4.2.", "As the Fermi level rises through the gap, the defect's charge seems to go from 0 to −2. (0/−2) isn't settled: at a charge of −1, its hole might trap itself in so polar a crystal, and no distortion that would trap it was calculated. Whatever that state's energy, the charges 0 and −2 cross 0.39 eV above the valence-band top and 0.14 eV below the conduction-band bottom. The charge of 0 may not be stable at all, since the state at a charge of −1 may lie lower. No positive state was found to be stable in the gap.", "Counting from the valence-band top, the study from r²SCAN+rVV10's energies, in HSE06's gap of 0.6 eV, has (0/−2) unsettled at 0.36 eV. Not all of that study's levels are settled.", "At a charge of 0, its 3 nearest Te (at first 2.91 to 3.17 Å away) move by up to 0.2 Å outwards and 0.3 Å inwards, and two Te have formed a bond of 3.27 Å. At a charge of −2, one Te atom nearby moves 1.3 Å, to lie between two empty sites, and then has 3 Te at 2.99 to 3.09 Å and 1 Ti at 3.22 Å.", "The study in r²SCAN has these doubts, which the hybrid hasn't tested. A separate search, for the crystal's doping limits, found this defect lower, with a formation energy at the valence-band top of 0.43 eV at a charge of +2, though perhaps on another site. So a stable charge or a level may be missing or wrong here.", "The remaining notes are on the crystal's structure and ground state.", "In r²SCAN+rVV10, a gap as narrow as this crystal's is often half the real one, or less."]}, "run_times": {"this_property": ["Our DFT code, r²SCAN DFPT permittivity and Born charges with their ground state (16 atoms, 90 k-points, 240-point k-mesh for the density and further k-points of its own for the field's response): 4.0 min on 16 vCPUs (AMD EPYC).", "Our DFT code, RPA@r²SCAN dielectric matrix at one q-point with its ground state (16 atoms, 3 k-points, 1,988 empty bands, 150 eV screening cutoff): 93 s on 16 vCPUs (AMD EPYC).", "Our DFT code, DD-RSH-CAM single point, 2 runs (16 atoms, 40 k-points): 2.5 to 4.7 min each on 32 vCPUs (AMD EPYC).", "Our DFT code, DD-RSH-CAM's screened stand-in single point with band energies (16 atoms, 40 k-points, bands at 9 k-points): 3.9 min on 32 vCPUs (AMD EPYC).", "Our DFT code, r²SCAN single point (16 atoms, 24 k-points): 12 s on 4 vCPUs (AMD EPYC).", "Our DFT code, r²SCAN single point (16 atoms, 90 k-points): 7 s on 16 vCPUs (AMD EPYC).", "Our DFT code, r²SCAN single point with band energies, 4 runs (16 atoms, 60 k-points): from 11 s (bands at 11 k-points) to 37 s (bands at 88 k-points) on 16 vCPUs (AMD EPYC), summing to 91 s.", "Our DFT code, HSE06 single point with band energies (16 atoms, 40 k-points, bands at 9 k-points): 6.9 min on 32 vCPUs (AMD EPYC).", "Our DFT code, HSE06 single point (16 atoms, 40 k-points): 4.3 min on 32 vCPUs (AMD EPYC).", "Our DFT code, r²SCAN single point with band energies (16 atoms, 48 k-points, bands at 4 k-points): 25 s on 4 vCPUs (AMD EPYC).", "Our DFT code, r²SCAN DFPT permittivity and Born charges with their ground state (16 atoms, 24 k-points): 7.0 min on 16 vCPUs (AMD EPYC).", "Our DFT code, r²SCAN DFPT Γ-point phonons with their ground state (16 atoms, 24 k-points): 36 min on 16 vCPUs (AMD EPYC).", "pydefect, finite-size charge corrections, 17 runs: 2 to 5 s each on 4 vCPUs, summing to 58 s.", "Its runs, timed or not, include those on the perfect crystal, and the semilocal search for the defect's structures."]}}